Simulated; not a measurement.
{"formula": "C13H13BrO3", "space_group": "Cc", "property": "refractive index and optical absorption", "method": {"name": "r²SCAN+rVV10 by independent particles, moved to HSE06's gap, without excitons, local fields, phonons or spin–orbit coupling", "program": "dft", "known_error": "In our tests on three crystals of molecules or rare-gas atoms the refractive index was 6 to 9% too high, partly because their relaxed cells are denser than the measured ones."}, "notes": ["The onsets rest on HSE06's gap, which is too narrow in such crystals, and leave out excitons, which lower a real edge and so take back much of that error, or reverse it. In our two tests, that gap lay 0.3 and 0.4 eV above the measured edge of absorption.", "The remaining notes are on the crystal's structure and ground state.", "In a crystal of molecules, the gap in r²SCAN+rVV10 was typically 35 to 45% narrower than by G₀W₀ in our tests."], "structure": {"cell": {"a": 7.133, "b": 15.43, "c": 10.409, "beta": 102.6}, "sites": [["C", "4a", 0, 0.0305, 0], ["C", "4a", -0.0021, 0.3865, 0.9258], ["C", "4a", 0.0236, 0.1834, 0.2649], ["C", "4a", 0.0495, 0.3139, 0.8623], ["C", "4a", 0.1159, 0.4118, 0.0439], ["C", "4a", 0.1802, 0.1054, 0.8728], ["C", "4a", 0.2164, 0.2675, 0.9149], ["C", "4a", 0.2685, 0.1889, 0.8478], ["C", "4a", 0.2813, 0.3663, 0.1003], ["C", "4a", 0.3197, 0.1918, 0.7119], ["C", "4a", 0.331, 0.2945, 0.0344], ["C", "4a", 0.3617, 0.2787, 0.6578], ["C", "4a", 0.4766, 0.1761, 0.8277], ["H", "4a", 0.0447, 0.3861, 0.3538], ["H", "4a", 0.1069, 0.0209, 0.5221], ["H", "4a", 0.141, 0.1571, 0.2249], ["H", "4a", 0.2379, 0.3222, 0.6365], ["H", "4a", 0.2628, 0.1395, 0.6455], ["H", "4a", 0.3709, 0.3875, 0.1926], ["H", "4a", 0.3694, 0.0769, 0.3839], ["H", "4a", 0.408, 0.268, 0.5659], ["H", "4a", 0.3864, 0.4881, 0.4161], ["H", "4a", 0.441, 0.4562, 0.5857], ["H", "4a", 0.4621, 0.2594, 0.0749], ["H", "4a", 0.456, 0.2076, 0.2713], ["H", "4a", 0.4718, 0.3671, 0.822], ["O", "4a", 0.0884, 0.1101, 0.972], ["O", "4a", 0.1009, 0.2538, 0.3526], ["O", "4a", 0.1892, 0.0392, 0.8108], ["Br", "4a", 0.0505, 0.4882, 0.6323]], "relaxed_in": "r²SCAN+rVV10", "starting_structure": "a measured one from the Crystallography Open Database"}, "values": {"refractive_index_at_long_wavelengths": 1.74, "electronic_permittivity": 3.02, "refractive_index_at_589_nm": 1.77, "refractive_index_at_589_nm_by_polarisation": {"at 14° from a": 1.74, "at 26° from c": 1.76, "along b": 1.81}, "birefringence_at_long_wavelengths": 0.071, "birefringence_at_589_nm": 0.078, "abbe_number": 31, "onset_of_direct_absorption_at_1_per_μm_eV": 4.99, "onset_above_band_gap_eV": 0.01, "onset_of_direct_absorption_at_10_per_μm_eV": 5.05, "direct_absorption_at_589_nm_per_μm": 0, "efficiency_of_an_ideal_solar_cell_0.5_μm_thick_by_direct_absorption_percent": 0.0}, "ground_state": {"method": "r²SCAN+rVV10", "program": "dft", "energy_above_hull_meV_per_atom": 243, "magnetic_order": "none"}, "notes_on_the_results": {"notes": ["Every transition is moved up by 0.94 eV, which makes the least direct gap 4.99 eV, as in HSE06. That is also its band gap, to within 0.02 eV.", "The transition across r²SCAN+rVV10's least direct gap, at Γ, is weak: its Kane energy 2|p|²/m is 0.34 eV, as a mean over polarisations. That is summed over the 2 transitions within about 0.03 eV of the lowest. The first transition at that point whose mean Kane energy is 1 eV or more lies 0.63 eV higher. But absorption is strong just above that gap, so the transition across the least direct gap doesn't describe the edge.", "The polarisations' onsets lie close together: their spread, from where one reaches 1 per μm to where all do, is 0.02 eV.", "Up to 12 eV, the mean ε₂, smoothed by 0.1 eV, has peaks of 2.9 at 5.6 eV, 4.6 at 6.2 eV, 1.5 at 7.7 eV and 2.2 at 9.6 eV."]}, "run_times": {"this_property": ["HSE06 single point with band energies (60 atoms, 12 k-points, bands at 4 k-points): 37 s on 16 vCPUs (AMD EPYC).", "r²SCAN+rVV10 single point with independent-particle optics (60 atoms, 40 k-points, 20-point k-mesh for the optics, 230 bands, k·p interpolation between the k-points): 47 s on 16 vCPUs (Intel Xeon).", "r²SCAN+rVV10 single point with independent-particle optics (60 atoms, 40 k-points, 1 k-point for the optics, 89 empty bands): 69 s on 16 vCPUs (Intel Xeon).", "Together these used 41 vCPU-minutes."]}}